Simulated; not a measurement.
{"formula": "Fe", "space_group": "P6_3/mmc", "property": "core-level shift in X-ray photoemission", "of": {"line": "Fe 2p", "reference": "LaFePO, in space group 129"}, "method": {"name": "r²SCAN without spin–orbit coupling, with a core electron lifted to the Fermi level on one atom in a supercell of 48 atoms, and the valence electrons relaxed (ΔSCF). Our own script subtracts the reference crystal's result", "program": "VASP 6.6.1", "known_error": "Our only tests on magnets were ten lines of Fe, Co, Ni, NiO, Co₃Sn₂S₂, CuBi₂O₄ and VN (to which r²SCAN gives moments), of which divalent Cu's lay 1.5 eV below the measured one, and the others from 0.7 below to 0.4 above, while in ionic oxides without moments most lines were about 1 eV too high."}, "notes": ["A positive shift is a higher binding energy than the reference's. The initial-state part is from the level's depth in the ground state, and the screening part is positive where the hole is screened less well than in the reference. Satellites, vibrations and surfaces are left out.", "The level's depth is from the crystal's own cell, and the screening part from two runs of the supercell with the same settings, with the hole and without. There the hole's atom is a species of its own, and the others may have softer PAW files.", "The reference was calculated at its structure as relaxed in r²SCAN.", "The remaining notes are on the crystal's structure and ground state.", "r²SCAN can give a metal moments that are too large, or that the real one lacks, and can choose the wrong order."], "caution": "Some of these results are doubtful; see the notes after them.", "values": {"binding_energy_from_the_fermi_level_eV": 707.12, "binding_energy_shift_eV": 0.32, "initial_state_part_eV": 0.21, "screening_part_eV": 0.11, "counted_from": "the Fermi level", "reference_counted_from": "the Fermi level"}, "structure": {"cell": {"a": 2.531, "c": 4.39}, "sites": [["Fe", "2c", "1/3", "2/3", 0.25]], "relaxed_in": "r²SCAN", "starting_structure": "a calculated one from the Materials Project"}, "ground_state": {"method": "r²SCAN", "program": "our DFT code", "energy_above_hull_meV_per_atom": 168, "magnetic_order": "ferromagnetic"}, "notes_on_the_results": {"notes": ["The spins were started in the crystal's ferromagnetic order. The reference, LaFePO, is calculated with no moments allowed, so any shift includes what the moments themselves do. The calculated moment on Fe, if it is real, would split the line into a multiplet. That is left out, since the level is averaged over both spins, so a spectrum's tallest peak may lie elsewhere. The hole changes its atom's valence moment from 2.9 to 1.8 μB. A real line then has satellites, and this is the energy of its best screened part.", "The remaining notes are on the crystal's structure and ground state.", "Another structure of this formula, a measured one (COD 9006587) in space group Im-3m, lies 168 meV per atom below the crystal."]}, "run_times": {"this_property": ["VASP, r²SCAN ground state with its core levels, 2 runs: 1.8 min (2 atoms, 10,140 k-points, spin-polarised) and 13 min (8 atoms, 648 k-points) on 16 vCPUs (AMD EPYC).", "VASP, r²SCAN ΔSCF core-level binding energy from a ground state and a core-hole run, 2 runs: 36 min (48 atoms, 4×4×4 k-mesh, spin-polarised) and 51 min (64 atoms, 3×3×3 k-mesh) on 16 vCPUs.", "Together these used 27 vCPU-hours.", "Its runs, timed or not, include those on its reference."]}}